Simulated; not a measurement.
{"formula": "InAl3N4", "space_group": "Cm", "property": "point defect", "of": {"defect": "N vacancy", "site": ["N", "2a", 0.4232, 0, 0.734]}, "method": {"name": "HSE06 supercell at one k-point, with the atoms held where r²SCAN left them after a search in PBEsol, and corrected for its size", "program": "VASP 6.6.1, with our DFT code for the band gap and the permittivities, and pydefect 0.10.1 for the correction", "known_error": "Seven anion vacancies' levels were 0.5 eV from measured ones on average."}, "notes": ["The remaining notes are on the crystal's structure and ground state.", "The gap in r²SCAN is typically 20 to 30% too narrow, by our tests."], "caution": "Some of these results are doubtful; see the notes after them.", "values": {"host_band_gap_eV": 3.5, "stable_charges": [1, 0], "further_charges_may_be_stable": true, "transition_levels": [{"charges": "+1/0", "above_valence_band_eV": 3.46, "below_conduction_band_eV": 0.04, "kind": "shallow donor"}]}, "structure": {"cell": {"a": 11.774, "b": 3.202, "c": 5.575, "beta": 117.84}, "sites": [["In", "2a", 0, 0, 0], ["Al", "2a", 0.2443, 0, 0.5813], ["Al", "2a", 0.4968, 0, 0.5036], ["Al", "2a", 0.7546, 0, 0.0932], ["N", "2a", 0.2037, 0, 0.2049], ["N", "2a", 0.4232, 0, 0.734], ["N", "2a", 0.6861, 0, 0.6944], ["N", "2a", 0.9375, 0, 0.2983]], "relaxed_in": "r²SCAN", "starting_structure": "an ordered model of a disordered alloy, made by putting other elements into a structure from the Materials Project or the Crystallography Open Database and relaxing it with the learned potential PET-OMat"}, "ground_state": {"method": "r²SCAN", "program": "our DFT code", "energy_above_hull_meV_per_atom": 85, "magnetic_order": "none"}, "repeats": [{"of": "the study of a defect in HSE06", "report": ["Our DFT code repeated one HSE06 run for each charge that counts, on the structure that was picked from VASP's runs, with its own PAW files. Counting from the valence-band top, it has (+1/0) shallow, about 0.043 eV from the conduction-band bottom by a hydrogen-like model (shallow, about 0.043 eV from the conduction-band bottom by a hydrogen-like model). VASP's values are in brackets. Any hydrogen-like estimate comes from our DFT code's own mass. The gap, the step from the supercell's k-point to the true valence-band top and the permittivity weren't repeated. Our DFT code's orbitals weren't examined, so VASP's runs decide which states count. A shallow level is a hydrogen-like estimate, and the search for a deeper state wasn't repeated.", "VASP finds no acceptor level, and the states that our DFT code repeated give none."], "run_times": {"this_calculation": ["Our DFT code, HSE06 single point, 4 runs (1 k-point): from 26 s (71 atoms, charged cell) to 48 s (71 atoms, spin-polarised, charged cell) on 16 vCPUs (AMD EPYC), summing to 2.4 min.", "pydefect, finite-size charge corrections, 3 runs: 2 s each on 4 vCPUs (Intel Xeon), summing to 6 s.", "Our DFT code, r²SCAN single point with band energies (8 atoms, 225 k-points, bands at 26 k-points): 8 s on 4 vCPUs (AMD EPYC).", "Together these used 39 vCPU-minutes."]}}], "notes_on_the_results": {"notes": ["Charges from +3 to +1 were calculated, in a supercell of 72 atoms whose images lie 9.6 Å apart. There, at one mean-value k-point, away from Γ, VASP relaxed eight defect structures with PBEsol, and then, with r²SCAN, the best at each charge that the defect held. A relaxation stops, often at its first step in the second functional, once it is predicted to gain under 4 meV more in the first or 8 meV in the second, and that gain is counted. One that runs out of steps may have up to 50 meV left. The size correction (after Kumagai and Oba) uses a static permittivity of 8.7 to 9.7 by axis. Of three sites it is on the one that is lowest at a charge of +3, by 0.81 and 1.19 eV in PBEsol. Its other charges were started only there, and on another site its levels may differ. Of the four sites that N has, only three were calculated.", "VASP then ran HSE06 on three of the defect's structures and on the perfect cell, with the atoms held. Those are the states that were stable in r²SCAN or might become so, and the hybrid hasn't tested any other charge. The valence-band top is the perfect cell's highest level, moved by r²SCAN's step from its k-point to the true top, and the gap of 3.5 eV is HSE06's by our DFT code.", "As the Fermi level rises through the gap, the defect's charge goes from +1 to 0. (+1/0) is shallow: no supercell had that charge, and a hydrogen-like model with a calculated band mass of 0.26 free-electron masses binds it by roughly 0.043 eV. No negative state was found to be stable in the gap.", "Counting from the valence-band top, the study from r²SCAN's energies, in the same gap, has (+2/+1) at 0.13 eV; (+1/0) shallow, about 0.043 eV from the conduction-band bottom by a hydrogen-like model.", "At a charge of +1, its 2 nearest Al (at first 1.86 Å away) move about 0.25 Å outwards, and its 2 nearest In (at first 2.08 Å away) move about 0.2 Å inwards.", "No run was made at a charge of 0, so a deeper state there isn't ruled out. No run was made at a negative charge, since the search stops where PBEsol shows no level of the defect's own for more electrons, so such a state isn't ruled out. No search was made for a distortion that traps its electron on the host's atoms, and one so light is taken to stay free.", "A shallow level's depth isn't the hybrid's own, since the model takes its mass and permittivity from the study in r²SCAN. HSE06 often makes so wide a gap too narrow, by a few tenths of an eV or, in the widest, by over 2 eV, so levels may lie further from one edge or both than is given, and one just inside the true gap may be missed."]}, "run_times": {"this_property": ["Our DFT code, r²SCAN single point (8 atoms, 96 k-points): 5 s on 4 vCPUs (AMD EPYC).", "Our DFT code, HSE06 single point with band energies (8 atoms, 108 k-points, bands at 1 k-point): 18 s on 16 vCPUs (AMD EPYC).", "Our DFT code, r²SCAN single point with band energies (8 atoms, 225 k-points, bands at 4 k-points): 6 s on 4 vCPUs (AMD EPYC).", "Our DFT code, r²SCAN DFPT Γ-point phonons, permittivity and Born charges with their ground state (8 atoms, 160 k-points, further k-points of its own for the field's response): 17 s on 16 vCPUs (AMD EPYC).", "pydefect, finite-size charge corrections, 14 runs: 2 to 3 s each on 4 vCPUs, summing to 29 s.", "Its runs, timed or not, include those on the perfect crystal, and the semilocal search for the defect's structures."]}}